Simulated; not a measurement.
{"formula": "SbCl5", "space_group": "P2_1/c", "property": "Bader charges", "method": {"name": "r²SCAN+rVV10, with Bader's analysis of the density", "program": "our DFT code", "known_error": "In our tests on over 100 crystals, our DFT code's and VASP's mean charges of an element differed by 0.01 e in the median, and by about 0.3 e at most, in perchlorates, where our DFT code's match a calculation with all the electrons."}, "notes": ["A Bader charge is not an oxidation state: in a salt it's usually smaller, and in an alloy it also counts how the atoms share the space.", "Our own script averages the atoms' charges, and gives any maximum of the density on a bond between two like atoms of a non-metal or metalloid to those atoms.", "The values leave out spin–orbit coupling.", "The remaining notes are on the crystal's structure and ground state.", "In a crystal of molecules, the gap in r²SCAN+rVV10 was typically 35 to 45% narrower than by G₀W₀ in our tests."], "caution": "The crystal's structure or ground state is in some doubt; see the notes after the results.", "values": {"mean_charges_e": {"Sb": 2.32, "Cl": -0.46}, "mean_basin_volumes_Å3": {"Sb": 12.6, "Cl": 29.8}}, "structure": {"cell": {"a": 9.493, "b": 11.783, "c": 12.185, "beta": 108.48}, "sites": [["Sb", "4e", 0.1237, 0.1318, 0.3142], ["Sb", "4e", 0.3172, 0.6288, 0.2961], ["Cl", "4e", 0.0934, 0.5144, 0.1611], ["Cl", "4e", 0.0995, 0.2458, 0.4641], ["Cl", "4e", 0.0967, 0.7468, 0.3201], ["Cl", "4e", 0.1044, 0.0182, 0.1526], ["Cl", "4e", 0.2892, 0.2443, 0.7721], ["Cl", "4e", 0.29, 0.5175, 0.4464], ["Cl", "4e", 0.289, 0.0086, 0.4407], ["Cl", "4e", 0.2957, 0.7429, 0.1352], ["Cl", "4e", 0.4771, 0.5015, 0.2511], ["Cl", "4e", 0.4849, 0.7507, 0.4209]], "relaxed_in": "r²SCAN+rVV10", "starting_structure": "a measured one from the Crystallography Open Database"}, "ground_state": {"method": "r²SCAN+rVV10", "program": "our DFT code", "energy_above_hull_meV_per_atom": 0, "magnetic_order": "none"}, "notes_on_the_results": {"notes": ["The remaining notes are on the crystal's structure and ground state.", "Only estimates put some other structures of this formula higher, so one may still be lower. They rest partly on a stored DFT result in our DFT code's r²SCAN+D4, shifted by a fit to the scale of our DFT code's r²SCAN+rVV10, and partly on a structure that a learned potential relaxed, and DFT didn't."]}, "run_times": {"this_property": ["Our DFT code, r²SCAN+rVV10 single point with Bader charges (48 atoms, 36 k-points): 53 s on 16 vCPUs (Intel Xeon)."]}}